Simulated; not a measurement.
{"material": "amorphous BeTiO₃ on GaN", "family": "amorphous insulators on GaN and silicon carbide", "design": {"channel": "GaN", "host": "Ti", "guest": "Be", "share": 0.5, "nitrogen": 0}, "what": "one cell of amorphous BeTiO₃", "formula": "Be24Ti24O72", "method": "Quenched from the melt with the learned potential PET-MAD, which also gave the vibrations, and relaxed with its cell in r²SCAN (our DFT code). The gap with vibrations is from one snapshot, so its difference from the gap at rest is noisy. A gap is at Γ. It passes over one filled level for every 20 anions, and up to as many empty ones that are spread over fewer than ten atoms. The optical permittivity is from r²SCAN in VASP.", "check_against_measurements": {"summary": "Barriers for holes were compared with 18 photoemission values from three groups, mostly of simple oxides on GaN. A change of insulator within one group's values was 0.63 eV off, against 1.03 eV for predicting no change, but among the metal oxides alone it was hardly better than predicting no change. Barriers for electrons failed the same check (1.6 eV off, no better than no change), and oxynitrides, the interface's own dipole and the other properties are unchecked.", "properties": {"barrier for holes": {"bar": "missed, with an error in a change of 0.63 eV, where 0.5 was allowed and predicting no change gives 1.03", "least_change_taken_as_resolved": "0.65 eV"}}, "failed": {"barrier for electrons": "an error in a change of 1.63 eV, against a bar of 0.50 and 1.60 for predicting no change"}}, "known_limit": "Against 12 measured cases on GaN and SiC, ten of this method's conduction edges were within about 0.8 eV, as often high as low. MgO's was about 3 eV too low, and that of an oxide of Al and Ti 1.5 eV too high. So a change in the barrier for electrons between insulators was no better than predicting none.", "caveats": ["By our own rule, a cell is partly crystallised if its cations' strongest Bragg peak is over half a perfect crystal's. Glassy ones have 0.15 to 0.4 of it, and some lie between.", "The hybrid's gaps of these glasses can miss those of real films by about 2 eV either way. Silica's is 9.9 eV against a measured 8.9 (Afanas'ev and Stesmans, 2000), and MgO's barriers on GaN are 2.3 eV for holes and 0.1 for electrons, against a measured 1.2 and 2.8 (Supardan and colleagues, 2019)."], "quench_ps": 14.4, "partly_crystallised": false, "density_g_cm3": 3.284, "optical_permittivity_zz": 4.099, "gap_ev": {"r2scan": 3.297, "hse06": 4.485, "dielectric_dependent_pbe0": 5.195, "dielectric_dependent_pbe0_with_vibrations": 5.007}, "cations": {"Be": {"anions_around": 3.625, "median_bond_angstrom": 1.613}, "Ti": {"anions_around": 5.667, "median_bond_angstrom": 1.929}}, "largest_force_left_ev_angstrom": 0.051, "structure_from_learned_potential": {"lattice_angstrom": [[10.928, 0.0, 0.0], [0.0, 10.928, 0.0], [0.0, 0.0, 10.928]], "sites_fractional": [["O", 0.7241, 0.6899, 0.9474], ["O", 0.9377, 0.4293, 0.2419], ["O", 0.8936, 0.5399, 0.0262], ["O", 0.4884, 0.0234, 0.9696], ["O", 0.3175, 0.1392, 0.1184], ["O", 0.7977, 0.9915, 0.1619], ["O", 0.1785, 0.8686, 0.5436], ["Ti", 0.7885, 0.6989, 0.3689], ["Ti", 0.1945, 0.6608, 0.0511], ["O", 0.1592, 0.5704, 0.9251], ["O", 0.4438, 0.8613, 0.594], ["O", 0.117, 0.1832, 0.1908], ["O", 0.1752, 0.2747, 0.7849], ["O", 0.2423, 0.0426, 0.3682], ["Be", 0.4371, 0.7374, 0.6551], ["O", 0.71, 0.6889, 0.5101], ["Ti", 0.3044, 0.1443, 0.5025], ["Be", 0.7589, 0.4472, 0.5211], ["Ti", 0.1242, 0.4127, 0.8688], ["Ti", 0.7907, 0.0756, 0.9898], ["O", 0.8478, 0.6822, 0.7635], ["Ti", 0.3698, 0.6278, 0.3858], ["Ti", 0.5492, 0.9667, 0.5501], ["Be", 0.6319, 0.6151, 0.6054], ["Ti", 0.8266, 0.5366, 0.8728], ["Ti", 0.1623, 0.7644, 0.6749], ["Be", 0.2486, 0.3667, 0.4142], ["O", 0.551, 0.664, 0.7187], ["O", 0.7204, 0.5715, 0.2748], ["Be", 0.9638, 0.1854, 0.5866], ["Be", 0.4971, 0.8127, 0.2774], ["Be", 0.2464, 0.1464, 0.7795], ["O", 0.3878, 0.6279, 0.5572], ["O", 0.7377, 0.1018, 0.377], ["Ti", 0.8998, 0.3611, 0.0803], ["Ti", 0.4837, 0.162, 0.069], ["Be", 0.1147, 0.9863, 0.6282], ["O", 0.3535, 0.8088, 0.3194], ["O", 0.0685, 0.6352, 0.1614], ["O", 0.0665, 0.8662, 0.3074], ["Ti", 0.0653, 0.571, 0.3237], ["O", 0.8102, 0.3564, 0.9329], ["Be", 0.9542, 0.4108, 0.6627], ["O", 0.3079, 0.2508, 0.336], ["O", 0.7311, 0.9674, 0.5911], ["Be", 0.9784, 0.1684, 0.2156], ["O", 0.2681, 0.3497, 0.9949], ["O", 0.4405, 0.3934, 0.7062], ["O", 0.0414, 0.9568, 0.0987], ["Ti", 0.5682, 0.6378, 0.8989], ["Be", 0.3489, 0.7822, 0.8907], ["O", 0.861, 0.741, 0.1838], ["Be", 0.8051, 0.2315, 0.4109], ["Be", 0.5755, 0.3859, 0.6626], ["O", 0.2089, 0.4784, 0.7053], ["O", 0.2611, 0.3033, 0.544], ["O", 0.9707, 0.7585, 0.9736], ["O", 0.5749, 0.9032, 0.3847], ["Ti", 0.6554, 0.3681, 0.001], ["O", 0.6632, 0.183, 0.0181], ["O", 0.9733, 0.4561, 0.7979], ["Be", 0.3956, 0.3482, 0.2845], ["Ti", 0.3978, 0.4502, 0.0393], ["O", 0.0278, 0.3061, 0.6087], ["O", 0.6339, 0.4768, 0.5798], ["O", 0.3876, 0.1602, 0.8026], ["O", 0.9208, 0.964, 0.8953], ["Be", 0.9395, 0.6631, 0.0867], ["Be", 0.5622, 0.8956, 0.0112], ["O", 0.1964, 0.6547, 0.3814], ["O", 0.9943, 0.0449, 0.5667], ["O", 0.4633, 0.1084, 0.5151], ["O", 0.9439, 0.2098, 0.3484], ["O", 0.4845, 0.7845, 0.9369], ["Ti", 0.3594, 0.535, 0.7167], ["O", 0.5735, 0.0259, 0.7288], ["O", 0.3599, 0.4623, 0.3639], ["Be", 0.9997, 0.3409, 0.339], ["O", 0.1701, 0.0781, 0.9144], ["Ti", 0.6492, 0.9957, 0.2586], ["O", 0.3201, 0.7296, 0.7553], ["O", 0.8202, 0.1889, 0.5659], ["Ti", 0.0818, 0.9285, 0.9436], ["O", 0.5435, 0.114, 0.2138], ["O", 0.7341, 0.3722, 0.1506], ["O", 0.7062, 0.9244, 0.9536], ["Ti", 0.9265, 0.8861, 0.2111], ["O", 0.2224, 0.0839, 0.642], ["Ti", 0.1822, 0.2027, 0.0332], ["O", 0.8353, 0.8788, 0.3719], ["O", 0.0461, 0.6658, 0.6347], ["Be", 0.1678, 0.3313, 0.6484], ["O", 0.6118, 0.2646, 0.7233], ["Ti", 0.8353, 0.8113, 0.8887], ["O", 0.7707, 0.3692, 0.4045], ["O", 0.4579, 0.3434, 0.161], ["O", 0.0516, 0.3291, 0.9996], ["O", 0.1152, 0.415, 0.3783], ["O", 0.4106, 0.5467, 0.8866], ["O", 0.5669, 0.5354, 0.0656], ["O", 0.5679, 0.8732, 0.16], ["Be", 0.4705, 0.2774, 0.7975], ["Be", 0.2474, 0.1465, 0.2553], ["Ti", 0.8414, 0.0124, 0.4821], ["Be", 0.9131, 0.6245, 0.6482], ["O", 0.935, 0.6315, 0.4034], ["Be", 0.7801, 0.437, 0.2773], ["O", 0.8657, 0.4974, 0.6013], ["O", 0.2322, 0.8105, 0.9722], ["Ti", 0.2105, 0.8743, 0.3778], ["O", 0.4976, 0.3153, 0.9424], ["O", 0.1019, 0.8933, 0.7557], ["O", 0.8986, 0.1864, 0.0975], ["Ti", 0.7092, 0.1314, 0.6998], ["Be", 0.4795, 0.0581, 0.8296], ["O", 0.8031, 0.1356, 0.8269], ["O", 0.5107, 0.6612, 0.2904], ["Be", 0.5978, 0.5873, 0.2028], ["O", 0.6626, 0.4891, 0.8542], ["O", 0.3178, 0.5777, 0.122]]}, "structure_after_r2scan": {"lattice_angstrom": [[11.045, 0.03, 0.102], [0.03, 11.038, -0.26], [0.102, -0.26, 10.446]], "sites_fractional": [["O", 0.7159, 0.6875, 0.9434], ["O", 0.9362, 0.4063, 0.2364], ["O", 0.8729, 0.54, 0.0274], ["O", 0.4824, 0.0208, 0.9661], ["O", 0.3099, 0.1616, 0.0977], ["O", 0.7961, 0.9761, 0.1534], ["O", 0.1634, 0.8686, 0.5221], ["Ti", 0.7935, 0.6897, 0.3757], ["Ti", 0.1839, 0.6889, 0.1023], ["O", 0.1578, 0.6028, 0.9503], ["O", 0.4484, 0.8618, 0.6027], ["O", 0.1105, 0.215, 0.1823], ["O", 0.1915, 0.2725, 0.8156], ["O", 0.2276, 0.0449, 0.3452], ["Be", 0.427, 0.7396, 0.6585], ["O", 0.705, 0.7032, 0.5204], ["Ti", 0.3031, 0.1371, 0.4932], ["Be", 0.763, 0.4371, 0.5274], ["Ti", 0.133, 0.4541, 0.8838], ["Ti", 0.7878, 0.074, 0.9745], ["O", 0.8607, 0.6887, 0.7688], ["Ti", 0.359, 0.6217, 0.3752], ["Ti", 0.5532, 0.9631, 0.5521], ["Be", 0.6286, 0.6184, 0.6025], ["Ti", 0.8182, 0.5394, 0.8663], ["Ti", 0.1699, 0.7635, 0.6582], ["Be", 0.2463, 0.3579, 0.4232], ["O", 0.5341, 0.6588, 0.7162], ["O", 0.721, 0.5578, 0.2893], ["Be", 0.9681, 0.1872, 0.6037], ["Be", 0.5033, 0.8087, 0.2782], ["Be", 0.2542, 0.142, 0.7773], ["O", 0.3656, 0.6374, 0.556], ["O", 0.7359, 0.0975, 0.3707], ["Ti", 0.8941, 0.3538, 0.0668], ["Ti", 0.4801, 0.1669, 0.0661], ["Be", 0.1151, 0.9835, 0.6257], ["O", 0.356, 0.8123, 0.3224], ["O", 0.049, 0.6038, 0.1675], ["O", 0.1107, 0.8199, 0.2273], ["Ti", 0.0574, 0.5435, 0.3308], ["O", 0.8037, 0.3598, 0.9096], ["Be", 0.9619, 0.4113, 0.6799], ["O", 0.3107, 0.245, 0.3349], ["O", 0.7397, 0.977, 0.5801], ["Be", 0.9859, 0.1324, 0.1808], ["O", 0.2581, 0.3871, 0.0157], ["O", 0.4484, 0.4003, 0.7046], ["O", 0.0313, 0.9986, 0.1138], ["Ti", 0.5599, 0.6406, 0.9048], ["Be", 0.3353, 0.7865, 0.9028], ["O", 0.8422, 0.7321, 0.2021], ["Be", 0.8144, 0.2238, 0.3981], ["Be", 0.5981, 0.4129, 0.7004], ["O", 0.2138, 0.4722, 0.7208], ["O", 0.2615, 0.2935, 0.555], ["O", 0.9575, 0.7754, 0.0175], ["O", 0.5901, 0.8947, 0.3804], ["Ti", 0.6508, 0.3637, 0.9885], ["O", 0.6543, 0.1834, 0.0009], ["O", 0.9838, 0.4818, 0.81], ["Be", 0.3997, 0.3438, 0.2956], ["Ti", 0.3999, 0.4642, 0.0557], ["O", 0.0356, 0.3017, 0.638], ["O", 0.6408, 0.4813, 0.5828], ["O", 0.3939, 0.16, 0.7965], ["O", 0.9208, 0.9574, 0.8967], ["Be", 0.9253, 0.6531, 0.1017], ["Be", 0.5523, 0.8969, 0.0047], ["O", 0.1882, 0.6365, 0.3731], ["O", 0.998, 0.0501, 0.5782], ["O", 0.4583, 0.0928, 0.5045], ["O", 0.9446, 0.1805, 0.331], ["O", 0.4733, 0.785, 0.9389], ["Ti", 0.3651, 0.5364, 0.7179], ["O", 0.582, 0.0339, 0.7244], ["O", 0.3561, 0.4561, 0.3779], ["Be", 0.0265, 0.2991, 0.2974], ["O", 0.1709, 0.0753, 0.9093], ["Ti", 0.6446, 0.9975, 0.2533], ["O", 0.3113, 0.7345, 0.7627], ["O", 0.8305, 0.1957, 0.5637], ["Ti", 0.0889, 0.9394, 0.9479], ["O", 0.5344, 0.1135, 0.2122], ["O", 0.7284, 0.3681, 0.1421], ["O", 0.6991, 0.9223, 0.9378], ["Ti", 0.9268, 0.8782, 0.1954], ["O", 0.225, 0.0768, 0.6391], ["Ti", 0.1826, 0.2324, 0.0055], ["O", 0.8942, 0.8844, 0.3737], ["O", 0.0599, 0.6554, 0.6341], ["Be", 0.1744, 0.3223, 0.6726], ["O", 0.6172, 0.272, 0.7295], ["Ti", 0.8324, 0.8131, 0.8995], ["O", 0.772, 0.3567, 0.404], ["O", 0.4618, 0.3503, 0.168], ["O", 0.0464, 0.3442, 0.9918], ["O", 0.1147, 0.3915, 0.3764], ["O", 0.4046, 0.5525, 0.8963], ["O", 0.568, 0.5387, 0.069], ["O", 0.5617, 0.8727, 0.1539], ["Be", 0.471, 0.28, 0.7895], ["Be", 0.2383, 0.1593, 0.2372], ["Ti", 0.8577, 0.0214, 0.4749], ["Be", 0.9264, 0.6188, 0.6503], ["O", 0.9305, 0.6162, 0.4207], ["Be", 0.7812, 0.4239, 0.2783], ["O", 0.8665, 0.4881, 0.6193], ["O", 0.2224, 0.8267, 0.9914], ["Ti", 0.2104, 0.8781, 0.3512], ["O", 0.4872, 0.3256, 0.941], ["O", 0.1079, 0.8899, 0.7552], ["O", 0.8915, 0.1814, 0.0747], ["Ti", 0.7135, 0.1403, 0.6901], ["Be", 0.4811, 0.0586, 0.8246], ["O", 0.8154, 0.1328, 0.8149], ["O", 0.5116, 0.66, 0.2955], ["Be", 0.6034, 0.5813, 0.2131], ["O", 0.6494, 0.4894, 0.8362], ["O", 0.3154, 0.5998, 0.1479]]}, "run_times": ["r²SCAN and HSE06 on the channel's crystal in our DFT code (4 atoms): 11 s on 16 vCPUs (Intel Xeon).", "melt, quench and vibrations of the glass with PET-MAD, 6 runs (120 atoms): 2,001 to 2,997 s each on 4 vCPUs (AMD EPYC, Intel Xeon).", "r²SCAN relaxation of the glass in our DFT code, 6 runs (120 atoms): 255 to 1,014 s each on 16 vCPUs (AMD EPYC, Intel Xeon).", "levels of the glass in our DFT code, once with HSE06 and twice with dielectric-dependent PBE0, 6 runs (120 atoms): 254 to 688 s each on 16 vCPUs (AMD EPYC, Intel Xeon).", "melt and quench of the insulator on the channel with PET-MAD, 10 runs (302 atoms): 736 to 1,907 s each on 16 vCPUs (AMD EPYC, Intel Xeon).", "r²SCAN relaxation of the stack in our DFT code, 10 runs (392 atoms): 367 to 690 s each on 16 vCPUs (AMD EPYC, Intel Xeon)."]}